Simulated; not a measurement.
{"formula": "HgCrO4", "space_group": "Cmcm", "property": "vacancy", "of": {"defect": "O vacancy", "site": ["O", "8g", 0.2403, 0.4716, 0.25], "charge": 0}, "method": {"name": "r²SCAN supercell, relaxed in a fixed cell", "program": "dft", "known_error": "In 25 pure metals the vacancy's energy was 0.3 eV from the measured one on average and up to 1.1 eV off, and O's in twelve oxides 0.8 eV and up to 1.9; no alloy or metallic compound was checked, and of magnetic compounds only two oxides, whose O vacancies were 0.3 and 0.9 eV too high."}, "notes": ["It is in a supercell of 96 atoms that repeats every 11.5 Å.", "In the compound the chemical potential of O is at most its element's, and wherever it is lower, the vacancy costs less by as much.", "Only the neutral defect was calculated, though in a crystal with a gap a charged one may cost less.", "An element's sites are numbered in the order in which the structure lists them.", "The values leave out spin–orbit coupling.", "The remaining notes are on the crystal's structure and ground state.", "The gap in r²SCAN is typically 20 to 30% too narrow, by our tests."], "values": {"formation_energy_with_its_atom_put_in_its_element_eV": 2.55, "the_same_with_no_atom_moved_eV": 3.48, "element_as": "O₂ molecules", "change_of_net_moment_muB": 0.0}, "structure": {"cell": {"a": 5.734, "b": 8.803, "c": 7.135}, "sites": [["Hg", "4a", 0, 0, 0], ["Cr", "4c", 0, 0.3624, 0.25], ["O", "8f", 0, 0.2583, 0.0637], ["O", "8g", 0.2403, 0.4716, 0.25]], "relaxed_in": "r²SCAN", "starting_structure": "a calculated one from the Materials Project"}, "ground_state": {"method": "r²SCAN", "program": "dft", "energy_above_hull_meV_per_atom": 0, "magnetic_order": "none"}, "notes_on_the_results": {"notes": ["Of the sites that DFT relaxed, the cheapest is O2.", "Relaxing moves the nearest atom, Cr, by 0.23 Å inwards. The distances that shorten by 0.4 Å or more, to under 3.6 Å, are 1 Cr–Hg from 3.59 to 2.61 Å, 1 Hg–O from 3.60 to 2.89 Å, 1 Hg–O from 3.60 to 3.12 Å, 1 Hg–O from 4.74 to 3.48 Å and 2 O–O from 3.54 to 3.09 Å. One further O atom moves by 0.8 Å.", "The crystal's gap in r²SCAN is 1.76 eV, and the vacancy leaves no level deep in it, and no free electrons or holes. Its filled levels lie in the valence band or near it, so any electrons that it frees lie that low, which doesn't rule out a deep donor.", "A learned potential (PET-OMat) gave DFT its first guesses. It also pushed the atoms around this vacancy to look for other minima, and the lowest that it reached in that way led DFT to the form that counts. Such a search can miss a still lower one. Also relaxed: O1, 0.03 eV higher (its largest move is Hg's 1.23 Å and its shortest new contact is Cr–Hg at 2.57 Å); O2 from its first guess, 0.21 eV higher (its largest move is Hg's 0.48 Å and its shortest new contact is Cr–Hg at 2.91 Å)."]}, "run_times": {"this_property": ["The learned potential PET-OMat, relaxations of a supercell with a vacancy (95 atoms, 2 defect positions): 2.9 min on 16 vCPUs (AMD EPYC).", "r²SCAN relaxation in a fixed cell, 7 runs (4 k-points): from 44 s (95 atoms, 10 steps) to 75 s (95 atoms, 12 steps) on 16 vCPUs (AMD EPYC), summing to 6.9 min.", "r²SCAN single point, 16 runs (95 atoms): from 18 s (4 k-points) to 65 s (16 k-points) on 16 vCPUs (AMD EPYC), summing to 11 min.", "r²SCAN single point, 2 runs (12 atoms): 6 s (32 k-points) and 10 s (128 k-points) on 4 vCPUs (AMD EPYC).", "Together these used 5.5 vCPU-hours.", "Its runs, timed or not, include those on the perfect crystal, but not any shared ones behind its element's energy."]}}